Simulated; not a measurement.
{"formula": "Sc8BiSb2", "space_group": "C2/m", "property": "altermagnetism and spin splitting", "method": {"name": "r²SCAN", "program": "dft", "known_error": "Its classing of a given order agreed with a second analysis for all 137 antiferromagnets in our tests, so it is as sure as the calculated order and structure."}, "notes": ["The values leave out spin–orbit coupling."], "caution": "The crystal's structure or ground state is in some doubt; see the notes after the results.", "values": {"is_altermagnet": false, "largest_spin_moment_within_a_sphere_μB": 0.41}, "structure": {"cell": {"a": 16.595, "b": 4.377, "c": 7.722, "beta": 112.58}, "sites": [["Sc", "4i", 0.0889, 0, 0.4653], ["Sc", "4i", 0.1797, 0, 0.9175], ["Sc", "4i", 0.3434, 0, 0.7663], ["Sc", "4i", 0.4549, 0, 0.2471], ["Bi", "2a", 0, 0, 0], ["Sb", "4i", 0.2892, 0, 0.3301]], "relaxed_in": "r²SCAN", "starting_structure": "a calculated one from the Alexandria database"}, "ground_state": {"method": "r²SCAN", "program": "dft", "energy_above_hull_meV_per_atom": 113, "magnetic_order": "antiferromagnetic"}, "notes_on_the_results": {"notes": ["In the calculated order, spins are parallel out to 3.11 Å, and opposed in all of the Sc1–Sc1 pairs at 3.19 Å and in all of the Sc1–Sc2 pairs at 3.23 Å. An element's sites are numbered as they come in the structure. The real crystal's pattern can be another.", "It isn't an altermagnet, since a translation takes one spin's atoms to the other's, which makes the two spins' bands the same at every k-point. None of the orders that were searched is one.", "The remaining notes are on the crystal's structure and ground state.", "DFT often gives a metal weak moments that the real one lacks, so this one's may not be real."]}}